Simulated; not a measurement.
{"molecule": "WO2(NMe2)2", "what": "How bis(dimethylamido)dioxotungsten ionises, takes up an electron and breaks into ions, in the gas", "formula": "C4H12N2O2W", "ligands": {"NMe2": "dimethylamido"}, "about": "Each species is calculated as one molecule in vacuum, in its lowest form found. Molecules are chosen to fill series, and some have never been made.", "series": ["The ions of MO2(NMe2)2, in the gas", "The ions of WO2X2, in the gas", "The ions of WOₙ(NMe2)2, in the gas", "The ions of WO2(NMe2)ₙ, in the gas", "Ions by the loss of O from MO2(NMe2)2, in the gas", "Ions by the loss of O from WO2X2, in the gas", "Ions by the loss of O from WO2(NMe2)ₙ, in the gas", "Ions by the loss of NMe2 from MO2(NMe2)2, in the gas", "Ions by the loss of X from WO2X2, in the gas", "Ions by the loss of NMe2 from WOₙ(NMe2)2, in the gas"], "method": {"program": "PySCF 2.15.1, with density fitting. Our own code converges most of its orbitals, by direct minimisation, moves the atoms, and does some of its sums in a faster order.", "structures": "Relaxed in ωB97X-D3(BJ) and def2-TZVP (def2-SVP on C and H past 12 atoms), with core potentials beyond Kr, and with diffuse s and p functions for an anion. Differences of its forces gave the harmonic vibrations. Hirshfeld's charges and spins rest on spherical, spin-restricted Hartree–Fock atoms in their ground configurations, with fractional fillings.", "search": "A neutral's shapes, conformers and spins were searched with the learned potential OrbMol-v2, and then with DFT. Each ion was relaxed in its likely spins, first in def2-SVP, from the neutral's structure, from forms that the potential proposed and, with up to 8 atoms, from stretched and bent ones. NMe2⁺ also started with a hydrogen moved on to the radical's N, O or S. An ion is given in the lowest form that any start reached, even if its bonds changed. Other isomers weren't searched for, and may lie lower.", "energies": "Differences of single points on those structures, with all electrons and scalar relativity (X2C), in x2c-TZVPPall with diffuse s, p and d functions (on H, x2c-TZVPall with a diffuse s). Each electronic state is the lowest found in ωB97X-D3(BJ), and the other methods start from it. Open shells are unrestricted, and so is a singlet where that was found to lower it. The main method is ωB97M-V, whose VV10 term is added after convergence, and B2GP-PLYP is a double hybrid. Each species has the spin that is lowest in ωB97M-V, unless all three other functionals put another lower. PBE0, and r²SCAN more so, tend to spread a hole or an extra electron too widely, which makes such ions too stable. An anion counts only if it holds its electron, in ωB97M-V and at its own structure, since the energy of one that doesn't depends on the basis.", "shared_terms": "Every method's value includes the same spin–orbit shift, from two-component X2C with Boettger's screening, in a split-valence basis, with 30% exact and 70% non-collinear Slater exchange, whose spin part is scaled where a transition metal's spin would otherwise change. In tests that scaling itself lowered a state by up to 0.14 eV (2% of an ionisation energy), and which states had it isn't recorded. The shift can also miss much of a degenerate level's lowering, which matters most in small radicals of heavy metals. Adiabatic values and thresholds are for 0 K, with the same unscaled zero-point energies. Vertical ones have none. An affinity is positive where the anion lies below the neutral.", "neutrals_whose_search_was_refined_in_PBE0-D3(BJ)_in_dft": ["WO2(NMe2)2", "WO2(NMe2)", "NMe2"]}, "checks_against_measurements": ["On 24 measured vertical ionisation energies of transition metals' compounds (d⁰ and d¹⁰ halides and oxides, metallocenes and two carbonyls), ωB97M-V is off by a mean of 0.22 eV (2.3%), which passes the limit of 5% that was set beforehand, as do its trends. It had no case like this one, so this counts as unchecked.", "On 23 measured adiabatic ionisation energies of transition metals' compounds (small oxides, carbonyls, Cp compounds and three monofluorides), ωB97M-V is off by a mean of 0.22 eV (2.9%), which passes the limit of 5% that was set beforehand, as do its trends. It had no case like this one, so this counts as unchecked.", "On 36 measured adiabatic electron affinities of transition metals' compounds (mostly oxides and carbonyls, with only two halides), ωB97M-V is off by a mean of 0.20 eV (9.8%), which passes the limit of 12% that was set beforehand, as do its trends. It had no case like this one, so this counts as unchecked.", "On 14 measured vertical detachment energies (two thirds of them of metal halides' closed-shell anions), ωB97M-V is off by a mean of 0.13 eV (2.7%), but that is too few to judge. It gave no value for 1 more. Its mean signed error is -2.0%, and its largest is 0.22 eV. Its differences between related molecules are 17% off, and 5 of the 5 that are clearly not zero have the right sign. The other methods' mean errors are PBE0-D3(BJ) 11.1% on 14, r²SCAN-D4 15.0% on 14, B2GP-PLYP-D3(BJ) 5.4% on 14, CCSD(T) 1.2% on 14.", "On 16 measured thresholds of dissociative ionisation (of halomethanes, three hydrides and three carbonyls), ωB97M-V is off by a mean of 0.25 eV (2.1%), which passes the limit of 3% that was set beforehand, as do its trends. It had no case like this one, so this counts as unchecked.", "Vertical affinities and the other thresholds have no check of their own."], "check_of_the_search": "120 of these molecules, of up to 25 atoms, were drawn at random and calculated again from other starts, with twice the search. Of 63 main-group ones, 59 kept their ionisation energies and adiabatic affinity within 0.05 eV (about 0.5% of an ionisation energy), and in 1 a value changed by over 0.2 eV or only one search found the ion. Of 57 with a transition metal, 54 kept their ionisation energies and adiabatic affinity within 0.05 eV (about 0.5% of an ionisation energy), and in none a value changed by over 0.2 eV or only one search found the ion.", "check_in_a_second_code": "Psi4 1.11 repeated ωB97M-V's single points for 56 small molecules drawn at random, from its own first guess and with no search for the electronic state. Of 99 adiabatic ionisation energies and affinities, 88 agree within 0.02 eV (about 0.2% of an ionisation energy, or 1% of an affinity), and 9 differ by over 0.1 eV. In 8 of those Psi4's total energies are the higher, as they would be if it stopped in a higher state. The median difference is 0.3 meV. ", "doubts": ["Some of these results are doubtful; see the notes after them."], "ionisation": {"vertical_ionisation_energy": {"eV": {"ωB97M-V": 8.44, "PBE0-D3(BJ)": 8.15, "r²SCAN-D4": 7.95, "B2GP-PLYP-D3(BJ)": 8.37}, "agreement": "They agree on its sign, and span 0.49 eV (6% of ωB97M-V's).", "of_which_eV": {"spin–orbit": 0.0}}, "adiabatic_ionisation_energy": {"eV": {"ωB97M-V": 8.22, "PBE0-D3(BJ)": 8.02, "r²SCAN-D4": 7.85, "B2GP-PLYP-D3(BJ)": 8.16}, "agreement": "They agree on its sign, and span 0.37 eV (5% of ωB97M-V's).", "of_which_eV": {"zero-point": -0.05, "spin–orbit": 0.01}}, "the_ion's_relaxation_from_the_neutral's_structure_in_ωB97M-V_eV": -0.18, "the_orbital_that_is_emptied_in_ωB97M-V": {"percent_on": {"N 2p": 74, "H 1s": 16, "O 2p": 5}, "rms_radius_Å": 2.3, "without_that_electron_it_is_a": "doublet"}}, "attachment": {"adiabatic_electron_affinity": {"eV": {"ωB97M-V": 0.63, "PBE0-D3(BJ)": 0.46, "r²SCAN-D4": 0.38, "B2GP-PLYP-D3(BJ)": 0.29}, "agreement": "They agree on its sign, and span 0.34 eV (54% of ωB97M-V's).", "of_which_eV": {"zero-point": 0.08, "spin–orbit": -0.02}}, "anion's_vertical_detachment_energy": {"eV": {"ωB97M-V": 1.74, "PBE0-D3(BJ)": 1.56, "r²SCAN-D4": 1.4, "B2GP-PLYP-D3(BJ)": 1.29}, "agreement": "They agree on its sign, and span 0.45 eV (26% of ωB97M-V's).", "of_which_eV": {"spin–orbit": 0.01}}, "the_extra_electron's_orbital_in_the_relaxed_anion_in_ωB97M-V": {"percent_on": {"W 5d": 62, "O 2p": 12, "N 2p": 9, "W 6s": 6}, "rms_radius_Å": 1.7, "without_that_electron_it_is_a": "singlet"}, "notes": ["At the neutral's structure, WO2(NMe2)2⁻ isn't bound in these calculations, so no vertical affinity is given.", "With its dipole of 5.0 D in ωB97M-V, the neutral may hold an electron very weakly at its own structure, farther out than these bases reach."]}, "breaking": {"a_threshold_is": "The least energy that an electron has to bring, for two parts at rest in their lowest forms. An ion can appear later than that, since no barrier or rate of breaking is calculated, and attachment happens only at the molecule's resonances, which aren't calculated either. A negative threshold means that the step gives out energy. To break a bond into neutrals or an ion pair, an electron usually has to excite the molecule first, which can take several eV more than the energy given. Only the breaks that are listed were calculated, and another, such as one within a ligand or the loss of H2 or HX, may need less.", "breaks": [{"parts": [{"species": "WO(NMe2)2", "name": "bis(dimethylamido)oxotungsten", "spins": {"WO(NMe2)2": "singlet", "WO(NMe2)2⁺": "doublet", "WO(NMe2)2⁻": "doublet"}, "in_ωB97M-V_eV": {"adiabatic ionisation energy": 6.45, "adiabatic electron affinity": 0.32}}, {"species": "O", "name": "oxygen atom", "spins": {"O": "triplet", "O⁺": "quartet", "O⁻": "doublet"}, "in_ωB97M-V_eV": {"adiabatic ionisation energy": 13.79, "adiabatic electron affinity": 1.47}}], "thresholds": [{"bond dissociation energy at 0 K": "WO2(NMe2)2 → WO(NMe2)2 + O", "eV": {"ωB97M-V": 7.03, "PBE0-D3(BJ)": 7.13, "r²SCAN-D4": 7.44, "B2GP-PLYP-D3(BJ)": 7.28}, "agreement": "They agree on its sign, and span 0.41 eV (6% of ωB97M-V's).", "of_which_eV": {"zero-point": -0.08, "spin–orbit": 0.01}}, {"dissociative ionisation": "e⁻ + WO2(NMe2)2 → WO(NMe2)2⁺ + O + 2 e⁻", "eV": {"ωB97M-V": 13.47, "PBE0-D3(BJ)": 13.35, "r²SCAN-D4": 13.56, "B2GP-PLYP-D3(BJ)": 13.57}, "agreement": "They agree on its sign, and span 0.22 eV (2% of ωB97M-V's).", "of_which_eV": {"zero-point": -0.06, "spin–orbit": 0.04}, "dissociation_energy_of_WO2(NMe2)2⁺_into_these_in_ωB97M-V_eV": 5.26}, {"dissociative ionisation": "e⁻ + WO2(NMe2)2 → WO(NMe2)2 + O⁺ + 2 e⁻", "eV": {"ωB97M-V": 20.81, "PBE0-D3(BJ)": 20.96, "r²SCAN-D4": 21.13, "B2GP-PLYP-D3(BJ)": 20.93}, "agreement": "They agree on its sign, and span 0.32 eV (2% of ωB97M-V's).", "of_which_eV": {"zero-point": -0.08, "spin–orbit": 0.01}, "dissociation_energy_of_WO2(NMe2)2⁺_into_these_in_ωB97M-V_eV": 12.59}, {"dissociative attachment": "e⁻ + WO2(NMe2)2 → WO(NMe2)2⁻ + O", "eV": {"ωB97M-V": 6.71, "PBE0-D3(BJ)": 6.84, "r²SCAN-D4": 7.19, "B2GP-PLYP-D3(BJ)": 7.12}, "agreement": "They agree on its sign, and span 0.48 eV (7% of ωB97M-V's).", "of_which_eV": {"zero-point": -0.2, "spin–orbit": 0.03}, "dissociation_energy_of_WO2(NMe2)2⁻_into_these_in_ωB97M-V_eV": 7.34}, {"dissociative attachment": "e⁻ + WO2(NMe2)2 → WO(NMe2)2 + O⁻", "eV": {"ωB97M-V": 5.56, "PBE0-D3(BJ)": 5.76, "r²SCAN-D4": 5.95, "B2GP-PLYP-D3(BJ)": 5.91}, "agreement": "They agree on its sign, and span 0.39 eV (7% of ωB97M-V's).", "of_which_eV": {"zero-point": -0.08, "spin–orbit": 0.01}, "dissociation_energy_of_WO2(NMe2)2⁻_into_these_in_ωB97M-V_eV": 6.18}, {"ion pair": "e⁻ + WO2(NMe2)2 → WO(NMe2)2⁺ + O⁻ + e⁻", "eV": {"ωB97M-V": 12.01, "PBE0-D3(BJ)": 11.99, "r²SCAN-D4": 12.07, "B2GP-PLYP-D3(BJ)": 12.2}, "agreement": "They agree on its sign, and span 0.21 eV (2% of ωB97M-V's).", "of_which_eV": {"zero-point": -0.06, "spin–orbit": 0.04}}]}, {"parts": [{"species": "WO2(NMe2)", "name": "(dimethylamido)dioxotungsten", "spins": {"WO2(NMe2)": "doublet", "WO2(NMe2)⁺": "singlet", "WO2(NMe2)⁻": "singlet"}, "in_ωB97M-V_eV": {"adiabatic ionisation energy": 8.24, "adiabatic electron affinity": 1.8}}, {"species": "NMe2", "name": "dimethylaminyl radical", "spins": {"NMe2": "doublet", "NMe2⁺": "singlet", "NMe2⁻": "singlet"}, "in_ωB97M-V_eV": {"adiabatic ionisation energy, to NMe2⁺ (rearranged)": 5.76, "adiabatic electron affinity": 0.47}, "notes": ["NMe2⁺ has 1 stretched or broken C–H bond (1.97 Å) and 1 new N–H contact at a bonding distance (1.02 Å).", "In the search's def2-SVP, the lowest form with the neutral's bonds is a triplet 3.2 eV higher, which may not be a minimum."]}], "thresholds": [{"bond dissociation energy at 0 K": "WO2(NMe2)2 → WO2(NMe2) + NMe2", "eV": {"ωB97M-V": 3.78, "PBE0-D3(BJ)": 3.77, "r²SCAN-D4": 3.71, "B2GP-PLYP-D3(BJ)": 4.0}, "agreement": "They agree on its sign, and span 0.29 eV (8% of ωB97M-V's).", "of_which_eV": {"zero-point": -0.14, "spin–orbit": 0.02}}, {"dissociative ionisation": "e⁻ + WO2(NMe2)2 → WO2(NMe2)⁺ + NMe2 + 2 e⁻", "eV": {"ωB97M-V": 12.03, "PBE0-D3(BJ)": 11.87, "r²SCAN-D4": 11.73, "B2GP-PLYP-D3(BJ)": 11.86}, "agreement": "They agree on its sign, and span 0.30 eV (2% of ωB97M-V's).", "of_which_eV": {"zero-point": -0.11, "spin–orbit": -0.02}, "dissociation_energy_of_WO2(NMe2)2⁺_into_these_in_ωB97M-V_eV": 3.81}, {"dissociative ionisation": "e⁻ + WO2(NMe2)2 → WO2(NMe2) + NMe2⁺ (rearranged) + 2 e⁻", "eV": {"ωB97M-V": 9.54, "PBE0-D3(BJ)": 9.66, "r²SCAN-D4": 9.7, "B2GP-PLYP-D3(BJ)": 9.73}, "agreement": "They agree on its sign, and span 0.19 eV (2% of ωB97M-V's).", "of_which_eV": {"zero-point": 0.01, "spin–orbit": 0.02}, "dissociation_energy_of_WO2(NMe2)2⁺_into_these_in_ωB97M-V_eV": 1.32}, {"dissociative attachment": "e⁻ + WO2(NMe2)2 → WO2(NMe2)⁻ + NMe2", "eV": {"ωB97M-V": 1.98, "PBE0-D3(BJ)": 2.15, "r²SCAN-D4": 2.16, "B2GP-PLYP-D3(BJ)": 2.31}, "agreement": "They agree on its sign, and span 0.33 eV (17% of ωB97M-V's).", "of_which_eV": {"zero-point": -0.17, "spin–orbit": 0.02}, "dissociation_energy_of_WO2(NMe2)2⁻_into_these_in_ωB97M-V_eV": 2.61}, {"dissociative attachment": "e⁻ + WO2(NMe2)2 → WO2(NMe2) + NMe2⁻", "eV": {"ωB97M-V": 3.32, "PBE0-D3(BJ)": 3.38, "r²SCAN-D4": 3.31, "B2GP-PLYP-D3(BJ)": 3.54}, "agreement": "They agree on its sign, and span 0.23 eV (7% of ωB97M-V's).", "of_which_eV": {"zero-point": -0.21, "spin–orbit": 0.02}, "dissociation_energy_of_WO2(NMe2)2⁻_into_these_in_ωB97M-V_eV": 3.94}, {"ion pair": "e⁻ + WO2(NMe2)2 → WO2(NMe2)⁻ + NMe2⁺ (rearranged) + e⁻", "eV": {"ωB97M-V": 7.74, "PBE0-D3(BJ)": 8.04, "r²SCAN-D4": 8.15, "B2GP-PLYP-D3(BJ)": 8.04}, "agreement": "They agree on its sign, and span 0.41 eV (5% of ωB97M-V's).", "of_which_eV": {"zero-point": -0.02, "spin–orbit": 0.02}}]}], "notes": ["In ωB97M-V the lowest dissociative ionisation here is e⁻ + WO2(NMe2)2 → WO2(NMe2) + NMe2⁺ (rearranged) + 2 e⁻, at 9.54 eV. It's the lowest in the other methods too.", "Of the thresholds given, the lowest whose ion keeps its own bonds is e⁻ + WO2(NMe2)2 → WO2(NMe2)⁺ + NMe2 + 2 e⁻, at 12.03 eV.", "In ωB97M-V the lowest dissociative attachment here is e⁻ + WO2(NMe2)2 → WO2(NMe2)⁻ + NMe2, at 1.98 eV. It's the lowest in the other methods too."]}, "structures": [{"species": "WO2(NMe2)2", "spin": "singlet", "in_ωB97X-D3(BJ)": {"parts": [{"part": "W", "count": 1, "Hirshfeld_charge_e": 0.79}, {"part": "O", "count": 2, "distances_Å": {"W–O": 1.715}, "Hirshfeld_charge_e": -0.38}, {"part": "NMe2", "count": 2, "distances_Å": {"W–N": 1.94}, "Hirshfeld_charge_e": -0.02}], "angles_degrees": {"N–W–N": [110], "N–W–O": [108], "O–W–O": [115]}, "zero_point_energy_eV": 4.675, "atoms_Å": "W 0.000 0.000 0.000; O 0.787 -0.668 1.370; O 0.845 1.274 -0.777; C -2.452 0.147 1.711; N -1.717 0.693 0.580; C -2.406 1.778 -0.102; H -1.858 -0.626 2.219; H -3.407 -0.303 1.384; H -2.679 0.941 2.445; H -3.359 1.429 -0.541; H -2.633 2.596 0.605; H -1.780 2.186 -0.907; C -0.390 -2.821 -0.924; N -0.249 -1.422 -1.296; C -0.349 -1.180 -2.727; H 0.366 -3.438 -1.443; H -0.248 -2.948 0.159; H -1.391 -3.205 -1.194; H -0.178 -0.118 -2.951; H 0.408 -1.772 -3.274; H -1.347 -1.463 -3.109"}}, {"species": "WO2(NMe2)2⁺", "spin": "doublet", "⟨S²⟩_in_ωB97M-V": 0.78, "starts_relaxed": {"by the learned potential": 28, "by DFT": 2}, "in_ωB97X-D3(BJ)": {"parts": [{"part": "W", "count": 1, "Hirshfeld_charge_e": 0.85, "Hirshfeld_spin": -0.09}, {"part": "O", "count": 2, "distances_Å": {"W–O": 1.7}, "Hirshfeld_charge_e": -0.31, "Hirshfeld_spin": 0.01}, {"part": "NMe2", "count": 1, "distances_Å": {"W–N": 2.074}, "Hirshfeld_charge_e": 0.52, "Hirshfeld_spin": 0.85}, {"part": "NMe2", "count": 1, "distances_Å": {"W–N": 1.918}, "Hirshfeld_charge_e": 0.26, "Hirshfeld_spin": 0.22}], "angles_degrees": {"N–W–N": [105], "N–W–O": [107, 112], "O–W–O": [115]}, "zero_point_energy_eV": 4.628, "atoms_Å": "W 0.000 0.000 0.000; O 0.867 -0.369 1.416; O 0.758 1.132 -1.017; C -2.386 0.533 1.885; N -1.800 0.838 0.598; C -2.457 1.858 -0.189; H -1.850 -0.287 2.379; H -3.453 0.283 1.756; H -2.329 1.437 2.520; H -3.543 1.669 -0.222; H -2.300 2.833 0.311; H -2.035 1.911 -1.200; C -0.634 -1.617 -2.417; N -0.500 -1.585 -0.956; C -0.539 -2.909 -0.327; H -1.612 -2.048 -2.684; H -0.555 -0.606 -2.837; H 0.160 -2.247 -2.848; H -0.392 -2.829 0.758; H -1.514 -3.381 -0.530; H 0.255 -3.545 -0.749"}}, {"species": "WO2(NMe2)2⁻", "spin": "doublet", "⟨S²⟩_in_ωB97M-V": 0.75, "starts_relaxed": {"by the learned potential": 28, "by DFT": 2}, "in_ωB97X-D3(BJ)": {"parts": [{"part": "W", "count": 1, "Hirshfeld_charge_e": 0.59, "Hirshfeld_spin": 0.76}, {"part": "O", "count": 2, "distances_Å": {"W–O": 1.753}, "Hirshfeld_charge_e": -0.5, "Hirshfeld_spin": 0.03}, {"part": "NMe2", "count": 2, "distances_Å": {"W–N": 2.03}, "Hirshfeld_charge_e": -0.3, "Hirshfeld_spin": 0.09}], "angles_degrees": {"N–W–N": [90], "N–W–O": [110, 114], "O–W–O": [116]}, "zero_point_energy_eV": 4.591, "atoms_Å": "W 0.000 0.000 0.000; O 0.564 -0.263 1.638; O 1.083 0.890 -1.052; C -3.061 -0.051 0.377; N -1.897 0.722 0.017; C -2.115 2.135 0.223; H -2.861 -1.125 0.254; H -3.946 0.212 -0.247; H -3.359 0.115 1.437; H -2.972 2.509 -0.381; H -2.335 2.384 1.286; H -1.222 2.707 -0.076; C 0.167 -2.875 -0.898; N -0.652 -1.686 -0.925; C -1.557 -1.691 -2.050; H 0.803 -2.978 -1.807; H 0.834 -2.861 -0.023; H -0.454 -3.797 -0.834; H -2.142 -0.761 -2.075; H -1.015 -1.773 -3.019; H -2.268 -2.548 -2.009"}}], "notes_on_the_results": {"doubts": ["In the reference determinant of B2GP-PLYP-D3(BJ), WO2(NMe2)2⁺ at the neutral's structure is a mixture of spins (⟨S²⟩ is 0.93, against 0.75 for a pure doublet), which makes B2GP-PLYP-D3(BJ) less sure."]}, "run_times": ["ωB97X-D3(BJ) relaxations of a neutral species, with its vibrations, and its single points in four functionals and with spin–orbit coupling, and its ions at that structure, its Hartree–Fock orbitals and its dipole in small fields, in PySCF (21 atoms): 959 s on 16 vCPUs (AMD EPYC).", "search over the ions' shapes, conformers and spins, with the learned potential OrbMol-v2, 4 runs (9 to 21 atoms): 58 to 196 s each on 4 vCPUs (AMD EPYC).", "ωB97X-D3(BJ) relaxations of a cation, with its vibrations, and its single points in four functionals and with spin–orbit coupling, in PySCF (21 atoms): 1,046 s on 16 vCPUs (AMD EPYC).", "ωB97X-D3(BJ) relaxations of an anion, with its vibrations, and its single points in four functionals and with spin–orbit coupling, in PySCF (21 atoms): 1,388 s on 16 vCPUs (AMD EPYC).", "search over shapes, conformers and spins, with the learned potential OrbMol-v2 (20 atoms): 132 s on 4 vCPUs (AMD EPYC).", "ωB97X-D3(BJ) relaxations of a neutral species, with its vibrations, and its single points in four functionals and with spin–orbit coupling, and its ions at that structure, its Hartree–Fock orbitals and its dipole in small fields, in PySCF, 2 runs (12 to 20 atoms): 1,303 to 1,858 s each on 8 vCPUs (AMD EPYC, Intel Xeon).", "ωB97X-D3(BJ) relaxations of a cation, with its vibrations, and its single points in four functionals and with spin–orbit coupling, in PySCF, 2 runs (12 to 20 atoms): 705 to 1,596 s each on 8 vCPUs (AMD EPYC).", "ωB97X-D3(BJ) relaxations of an anion, with its vibrations, and its single points in four functionals and with spin–orbit coupling, in PySCF, 2 runs (12 to 20 atoms): 961 to 2,858 s each on 8 vCPUs (AMD EPYC).", "ωB97X-D3(BJ) relaxations of a neutral species, with its vibrations, and its single points in four functionals and with spin–orbit coupling, and its ions at that structure, its Hartree–Fock orbitals and its dipole in small fields, in PySCF, 2 runs (1 to 9 atoms): 36 to 333 s each on 4 vCPUs (AMD EPYC).", "ωB97X-D3(BJ) relaxations of a cation, with its vibrations, and its single points in four functionals and with spin–orbit coupling, in PySCF, 2 runs (1 to 9 atoms): 7 to 185 s each on 4 vCPUs (AMD EPYC, Intel Xeon).", "ωB97X-D3(BJ) relaxations of an anion, with its vibrations, and its single points in four functionals and with spin–orbit coupling, in PySCF, 2 runs (1 to 9 atoms): 10 to 236 s each on 4 vCPUs (AMD EPYC)."]}